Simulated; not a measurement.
{"material": "amorphous Ge₃₂As₂₈Se₄₀", "family": "selector and phase-change alloys", "design": {"base": "Ge", "second": "As", "second_percent": 28, "third": "Se", "third_percent": 40, "fourth": null, "fourth_percent": 0}, "nominal_atomic_percent": {"As": 28.0, "Ge": 32.0, "Se": 40.0}, "method": "One cell of this glass, which learned potentials quenched from the melt and DFT then relaxed. One cell's values scatter about the glass's. The melts were cooled under a load, which was chosen to bring six trial glasses near their measured densities. So fast a quench leaves more disorder than a real glass has, and the composition may really crystallise or unmix. VASP then calculated the cells in r²SCAN+rVV10 at one k-point, without spin. A learned potential proposes how the ions follow a strain or a field, and directions in which it slides are pinned. That can leave one cell's modulus a fifth too high. The moduli are Voigt's averages, an upper bound. Neighbours are counted within 0.4 Å of the sum of their covalent radii but not across four-membered rings, and their means are over the atoms. The mean bond length averages each kind of bond's median. The formation energy is from the elements' crystals and molecules, with no correction. The electrons' responses are plain r²SCAN's. The spectrum is of independent electrons on a finer mesh, with the empty bands raised by HSE06's shift. Tauc's line is fitted where α is 100,000 to 400,000 per cm. The index is at 1550 nm, from that spectrum alone. The index leaves out the defects' absorption, below the Tauc gap or under 0.25 eV in r²SCAN. A nearly gapless cell's index can be a fifth from the others'.", "check_against_measurements": {"summary": "Against measurements on chalcogenide films and glasses, this method's mean error, and its root-mean-square error in a change, were: density 3% low and 4% (32 cases, and 1 with no value); Young's modulus 14% low and 20% (32 cases); index 7% high and 11% (18 cases); dielectric constant κ 4% high and 24% (8 cases, and 2 with no value); Tauc gap 22% low and 29% (27 cases). Over amorphous materials of all sorts, they were 1% high and 2% for 50 bond lengths, and 1% high and 13% for 53 coordination numbers. Between like materials the Tauc gap did no better than predicting no change. There were too few cases to judge dielectric constant κ. No formation energy or thermal conductivity was compared.", "properties": {"density": {"bar": "met", "least_change_taken_as_resolved": "10%"}, "Young's modulus": {"bar": "missed, with an error in a change of 20%, against a bar of 13% and 44% for predicting no change", "least_change_taken_as_resolved": "22%"}, "refractive index": {"bar": "missed, with an error in a change of 11%, against a bar of 3.5% and 22% for predicting no change", "least_change_taken_as_resolved": "13%"}, "mean bond length": {"bar": "missed, with an error in a change of 2.7% among films, against a bar of 2% and 22% for predicting no change", "least_change_taken_as_resolved": "4%"}, "mean coordination number": {"bar": "missed, with an error in a change of 13% (15% among films), against a bar of 10% and 69% for predicting no change", "least_change_taken_as_resolved": "17%"}}, "failed": {"Tauc gap, between like materials": "an error in a change of 29%, against a bar of 9% and 24% for predicting no change"}}, "atoms_in_the_cell": {"As": 28, "Ge": 32, "Se": 40}, "density_g_per_cm3": 4.59, "youngs_modulus_gpa": 23.337, "mean_coordination": 2.92, "mean_bond_length_angstrom": 2.434, "formation_energy_ev_per_atom": -0.076, "bulk_modulus_gpa": 17.681, "shear_modulus_gpa": 9.116, "failures": [], "structure_from_the_learned_potential": {"cubic_cell_side_angstrom": 13.997, "positions_angstrom": {"As": [[11.483, 2.645, 12.041], [1.361, 1.683, 2.938], [0.526, 3.158, 13.773], [2.913, 12.338, 1.665], [6.788, 6.321, 2.377], [10.012, 11.601, 8.61], [8.717, 12.094, 3.165], [7.995, 8.166, 3.511], [1.672, 13.718, 7.852], [13.785, 3.316, 11.417], [0.649, 13.069, 0.04], [8.747, 13.32, 9.945], [7.636, 0.1, 6.149], [6.314, 12.574, 3.581], [12.218, 0.746, 0.803], [0.479, 5.519, 0.448], [10.86, 9.613, 5.366], [8.362, 1.131, 8.274], [3.516, 11.512, 6.073], [2.875, 13.781, 3.677], [10.576, 1.354, 7.124], [2.117, 8.677, 8.233], [6.632, 11.964, 9.876], [12.141, 3.156, 0.393], [4.021, 10.226, 8.121], [9.269, 11.564, 5.596], [2.248, 0.299, 12.668], [2.768, 7.58, 4.243]], "Ge": [[2.977, 3.638, 5.622], [0.719, 1.087, 10.864], [11.485, 10.438, 13.914], [9.857, 8.14, 1.927], [4.875, 6.322, 3.967], [11.432, 10.776, 10.433], [9.768, 0.934, 1.356], [6.737, 5.16, 12.39], [2.815, 6.013, 13.804], [6.356, 1.932, 5.104], [12.364, 6.403, 11.198], [3.185, 7.119, 6.626], [5.904, 12.299, 6.034], [7.069, 1.494, 13.911], [4.369, 7.26, 10.551], [4.279, 3.24, 11.671], [11.568, 9.479, 3.074], [9.638, 7.435, 5.273], [0.606, 11.075, 12.628], [12.723, 10.196, 7.198], [12.382, 6.16, 3.118], [11.642, 13.237, 7.742], [5.142, 0.729, 3.241], [3.446, 9.938, 4.153], [3.252, 12.323, 9.163], [5.68, 7.913, 0.74], [13.648, 13.441, 9.28], [3.48, 12.392, 11.6], [10.462, 4.383, 8.852], [4.892, 10.992, 2.457], [11.217, 7.945, 8.206], [6.864, 4.447, 7.136]], "Se": [[0.706, 9.07, 6.283], [7.747, 3.814, 4.88], [4.932, 1.141, 0.927], [5.476, 4.988, 10.218], [8.908, 7.177, 7.5], [11.976, 2.44, 8.742], [5.257, 13.562, 8.708], [13.137, 0.68, 3.053], [2.035, 5.129, 7.185], [8.566, 2.998, 1.01], [9.467, 9.205, 13.864], [4.804, 2.599, 6.854], [8.418, 13.54, 13.96], [2.19, 1.739, 9.091], [13.404, 9.162, 13.338], [10.365, 4.746, 11.473], [5.633, 6.59, 6.29], [6.575, 2.149, 11.701], [2.81, 10.272, 12.414], [1.544, 10.799, 2.919], [11.885, 11.542, 1.982], [5.799, 12.392, 12.117], [6.477, 10.141, 0.964], [13.538, 8.23, 3.075], [6.191, 7.718, 12.394], [10.687, 8.45, 10.619], [10.801, 6.045, 1.337], [0.293, 4.801, 2.759], [1.09, 2.244, 5.28], [12.806, 12.382, 5.891], [11.273, 5.665, 5.159], [3.894, 4.163, 3.504], [11.066, 12.141, 12.351], [4.706, 4.502, 13.923], [7.294, 10.411, 6.43], [9.456, 0.316, 3.632], [2.276, 6.451, 11.558], [3.331, 7.991, 1.033], [12.512, 5.872, 8.749], [13.887, 11.1, 10.122]]}}, "structure_relaxed_by_dft": {"cubic_cell_side_angstrom": 13.997, "positions_angstrom": {"As": [[11.777, 2.074, 11.947], [1.659, 1.636, 3.045], [0.773, 3.174, 13.615], [3.066, 12.492, 1.936], [6.662, 6.363, 2.287], [10.019, 11.809, 8.711], [8.897, 12.152, 2.954], [7.984, 8.178, 3.345], [1.753, 13.744, 7.742], [13.849, 3.311, 11.325], [0.8, 13.009, 0.005], [8.862, 13.577, 10.007], [7.85, 0.22, 6.123], [6.553, 12.663, 3.579], [12.713, 0.221, 0.781], [0.33, 5.457, 0.368], [10.877, 9.483, 5.34], [8.48, 1.332, 8.267], [3.723, 11.512, 6.114], [3.205, 13.899, 3.985], [10.683, 1.453, 7.056], [2.181, 8.711, 8.221], [6.781, 12.11, 9.975], [12.42, 2.593, 0.307], [4.163, 10.209, 8.171], [9.454, 11.569, 5.423], [2.319, 0.391, 12.644], [2.779, 7.602, 4.251]], "Ge": [[3.05, 3.601, 5.712], [0.885, 1.17, 10.788], [11.468, 10.51, 13.831], [9.88, 8.043, 1.791], [4.882, 6.352, 4.013], [11.343, 10.543, 10.465], [9.836, 1.283, 1.04], [6.633, 5.193, 12.265], [2.629, 6.114, 13.803], [6.502, 2.054, 5.129], [11.212, 6.213, 11.759], [3.197, 7.104, 6.632], [6.115, 12.387, 6.05], [6.9, 1.626, 13.934], [4.184, 7.354, 10.595], [4.043, 3.358, 11.683], [11.603, 9.318, 3.024], [9.607, 7.354, 5.111], [0.494, 11.139, 12.395], [12.729, 10.115, 7.242], [12.398, 6.044, 3.041], [11.69, 13.35, 7.86], [5.388, 0.825, 3.243], [3.545, 9.936, 4.225], [3.313, 12.336, 9.11], [5.477, 7.991, 0.71], [13.755, 13.567, 9.268], [3.47, 12.488, 11.541], [10.427, 4.402, 9.02], [5.013, 11.085, 2.588], [10.436, 7.966, 9.033], [7.319, 4.729, 7.249]], "Se": [[0.845, 9.271, 6.275], [7.908, 3.958, 4.962], [4.803, 1.19, 0.986], [5.236, 5.062, 10.172], [8.729, 6.921, 7.254], [12.186, 2.751, 8.42], [5.368, 13.559, 8.672], [13.618, 0.337, 3.034], [2.129, 5.107, 7.299], [8.145, 3.143, 1.206], [9.511, 9.175, 13.756], [4.807, 2.399, 6.816], [8.302, 13.748, 13.85], [2.395, 1.727, 9.013], [13.352, 9.198, 13.16], [10.161, 3.835, 11.574], [5.614, 6.694, 6.299], [6.38, 2.363, 11.721], [2.754, 10.41, 12.424], [1.65, 10.876, 3.041], [11.916, 11.411, 2.007], [5.777, 12.586, 12.143], [6.368, 10.194, 0.911], [13.584, 8.094, 2.87], [5.963, 7.856, 12.366], [9.03, 6.949, 10.793], [10.706, 5.845, 1.353], [0.252, 4.628, 2.653], [1.053, 2.391, 5.259], [12.88, 12.296, 6.075], [11.36, 5.691, 5.142], [3.947, 4.175, 3.582], [11.052, 12.232, 12.31], [4.488, 4.608, 13.93], [7.476, 10.428, 6.24], [9.779, 0.317, 3.374], [2.055, 6.586, 11.568], [3.14, 8.078, 1.069], [12.204, 6.194, 9.32], [13.826, 11.205, 9.962]]}}, "run_times": ["melt and quench on a learned NEP in LAMMPS, and an anneal on PET-MAD-S 1.6, 6 runs (100 atoms): 1,172 to 1,209 s each on 4 vCPUs (AMD EPYC).", "r²SCAN+rVV10 relaxation in VASP, 6 runs (100 atoms): 481 to 2,086 s each on 16 vCPUs (AMD EPYC).", "r²SCAN response to a field in VASP, 4 runs (100 atoms): 2,099 to 3,176 s each on 16 vCPUs (AMD EPYC).", "r²SCAN+rVV10 force constants in VASP, 4 runs (100 atoms): 530 to 633 s each on 16 vCPUs (AMD EPYC, Intel Xeon).", "r²SCAN+rVV10 elastic constants in VASP, 6 runs (100 atoms): 686 to 1,064 s each on 16 vCPUs (AMD EPYC, Intel Xeon).", "HSE06 levels in VASP, 4 runs (100 atoms): 125 to 163 s each on 16 vCPUs (AMD EPYC).", "r²SCAN optical spectrum in VASP, 4 runs (100 atoms): 523 to 802 s each on 16 vCPUs (AMD EPYC, Intel Xeon)."]}